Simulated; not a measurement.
{"formula": "GeO2", "space_group": "P4_2/mnm", "property": "relaxed structure and ground state", "method": {"name": "AM05", "program": "VASP 6.6.1", "in_general": "The crystal is relaxed with density functional theory in VASP, a plane-wave PAW code, using AM05, a GGA functional, with spin. DFT starts from a learned potential's guess (PET-MAD or PET-OMat) where that lies near the starting structure, and from the starting structure too where the guess goes far. A few collinear magnetic orders are tried wherever a moment survives, and the relaxation keeps the starting symmetry unless such an order lowers it. All this is at 0 K, for perfectly ordered crystals, without zero-point energy, spin–orbit coupling, a Hubbard U or long-range dispersion forces. VASP gives the energies, forces and stresses, and our own optimiser moves the atoms and the cell, with the stress corrected for the finite cutoff."}, "structure": {"cell": {"a": 4.431, "c": 2.876}, "sites": [["Ge", "2a", 0, 0, 0], ["O", "4f", 0.3067, 0.3067, 0]], "relaxed_in": "AM05", "starting_structure": "a measured one from the Crystallography Open Database", "before_relaxation": {"space_group": "P4_2/mnm", "cell": {"a": 4.397, "c": 2.863}, "sites": [["Ge", "2a", 0, 0, 0], ["O", "4f", 0.3063, 0.3063, 0]]}}, "values": {"volume_Å3_per_atom": 9.41, "density_g_per_cm3": 6.15, "band_gap_eV": 1.68, "least_direct_gap_eV": 1.68, "magnetic_order": "none"}, "measured": ["Measured at an unlisted temperature: a = 4.397 Å and c = 2.863 Å (Haines et al., Physics and Chemistry of Minerals, 2000; COD 9006849). The relaxed volume is 2.0% larger. In the measured cell, the relaxed fractional coordinates put every atom within 0.01 Å of its measured place."], "notes_on_the_results": {"notes": ["Relaxed GeO₂: space group P4_2/mnm, 6 atoms in the primitive cell, 9.41 Å³ per atom, 6.15 g/cm³", "Neighbours: Ge has 6 O (4 at 1.88 and 2 at 1.92 Å) [GeO₆ octahedron, angles 80 to 100°]. O has 3 Ge (2 at 1.88 and 1 at 1.92 Å). The shortest Ge–Ge distance is 2.88 Å.", "Elemental O couldn't be calculated in AM05, so there is no formation energy.", "Magnetism: no moments survive from a start with parallel spins.", "Band gap (AM05): 1.68 eV, direct, at Γ."]}, "run_times": {"this_calculation": ["VASP, AM05 single point, 2 runs (6 atoms): 24 s (350 k-points) and 28 s (80 k-points, spin-polarised, light settings) on 16 vCPUs (AMD EPYC).", "The learned potential PET-OMat, finite-difference Hessian to precondition DFT's relaxation (6 atoms): 12 s on 4 vCPUs (AMD EPYC).", "VASP, AM05 relaxation (6 atoms, 80 k-points, 3 steps): 47 s on 16 vCPUs (AMD EPYC).", "VASP, AM05 single point with band energies (6 atoms, 144 k-points, bands at 121 k-points): 19 s on 16 vCPUs (Intel Xeon).", "Together these used 32 vCPU-minutes."]}}